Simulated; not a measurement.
{"subject": "A step of wet etching: the Si–C bond of Si(CH₂SiH₃)F₂–CH₂SiH₃, attacked in water by H₃O⁺ (hydrolysis), with 3 further water molecules", "context": "The cluster is a free molecule that stands for one site of SiC or SiCO, with no lattice to hold it. The etchant is met in acid baths. Clusters and etchants are crossed systematically, so this needn't be a workable etch, and one step's rate isn't a film's etch rate.", "cluster_smiles": "F[Si:1](F)(C[SiH3])[CH2:2][SiH3]", "etchant_smiles": "[OH3+:3]", "numbered_atoms": "1 is the centre, 2 leaves it, and 3 or an atom like it attacks. Protons on N, O, S and halogens are free to move, so the names are of the starting forms.", "total_charge": 1, "method": {"search": "A learned potential (OrbMol-v2), with a correction for the solvent that we fitted to DFT, searched at random for the complexes, intermediates and saddles, with protons passing directly or by way of the other molecules. It kept only paths on which the named etchant breaks the named bond, though a water may bind the centre too, and which leave the cluster's other bonds whole. So an attack by another of the molecules, on another bond or on a capping group may be faster. Most of that search ran on a quicker network that we taught to copy the potential, which then refined the lowest. All structures are closed shells, so no path by way of radicals, or of the solid's own electrons and holes, was searched.", "structures_and_vibrations": "B3LYP-D4 in PySCF, in a C-PCM continuum of water with SMD's radii (but at least 2 Å for metals), then converged the lowest candidates, followed each saddle downhill to both its ends by relaxations in short steps, and gave the vibrations, by differences of its forces. Its basis is def2-SVP on H to F, and def2-TZVP on heavier atoms without the main groups' f functions, with diffuse functions on N, chalcogens and halogens. Every structure, vibration and energy here is from DFT or beyond. ", "energies": "Final energies are single points by PySCF, in the def2-TZVPD basis with density fitting, in SMD's continuum of water at 25 °C, with SMD18's radii for Br and I and at least 2 Å for each metal. Elements past Kr have def2's scalar-relativistic core potentials, and there is no other relativity, no spin–orbit coupling and no counterpoise correction. The second continuum is C-PCM, with 1.2 times the van der Waals radii (1.32 Å for H, and at least 2.4 Å for metals) and no surface tensions. The values in a vacuum are on the same structures. There most ions with two or more negative charges don't bind their last electrons, which only the basis holds in. CCSD(T) is a composite estimate of its basis limit in a vacuum, with ωB97M-V's solvation energy added: Hartree–Fock in quadruple zeta, MP2's correlation extrapolated from triple and quadruple zeta (both by PySCF), and Psi4's DLPNO-CCSD(T) less its local MP2 in triple zeta, with its normal cut-offs, but for a tight one on pairs and looser ones on triples. The bases are jun-cc-pV(n+d)Z for H, B to F and Al to Cl, cc-pwCVnZ for the d block, and aug-cc-pwCVnZ less its highest diffuse shell for the heavier p block, with core potentials from Cu on. The d block's outer cores and the heavier p block's d shells are correlated, and other cores are frozen. On 14 small reactions of ours, the local approximation was 0.014 eV (0.6% of their mean size) from canonical CCSD(T) on average, and at most 0.04 eV (3%), and bound every complex a little too weakly.", "charges_and_bond_orders": "Charges, Wiberg's bond orders (both in intrinsic atomic orbitals) and frontier levels are ωB97M-V's in SMD. Atoms are numbered by their lines in that point's own structure, and angles are in degrees.", "free_energies": "A free energy adds to each method's energy the zero-point and thermal terms of a rigid rotor and harmonic oscillator, with Grimme's free-rotor entropy for soft modes, at 1 mol/L. Each state is the lowest arrangement that was found for it, with no symmetry number or entropy of conformers, so values are for one bond. Changes of conformer and of hydrogen bonds, the moves of protons away from an intermediate's centre or within the reactants' and products' complexes, and a metal's uptake of water are all taken to be fast.", "barriers_and_rates": "The barrier is the largest rise in free energy along the path, from the separate reactants, their complex, or any intermediate that is reached before that rise's top. B3LYP-D4, with estimated thermal terms, judges which minima off the path are so reached. But where such a minimum seemed deep enough to raise the barrier, and its way in lay within about 30 kJ/mol of that top, ωB97M-V at 25 °C settles it for all methods. Every method's barrier is along the path that is lowest by ωB97M-V, which needn't be its own lowest. Rates are Eyring's, with no tunnelling or recrossing. The continuum is that of pure water at 25 °C at every temperature, which is a rough stand-in for a hot or concentrated bath, and its own entropy is counted in the energy. Bringing molecules together costs a gas's entropy here, so a barrier from the separate reactants probably grows too fast with temperature, by roughly 15 kJ/mol in 100 K, and these rates give no reliable activation energy."}, "known_errors": "These calculations missed their check against measurements, in every method. On 31 measured rates of molecules in water, ωB97M-V's barriers are 13 kJ/mol (17%) off on average, which is over a hundredfold in rate. It orders 49 of 53 clearly different pairs of molecules' rates rightly, but its differences are about as far off as the measured ones are large. Against 19 etch rates of Si, Ge and their compounds, each taken as one site's barrier, it's 27 kJ/mol (30%) off, and orders only 16 of 21 clear pairs rightly, so it doesn't predict selectivities. Its 22 activation energies are 30 kJ/mol (51%) too low on average. No molecule tested an oxidation, fluoride's attack on Si, or any bond of Si or Ge but Si–O, and nothing tested HfO₂, ZrO₂, a low-k film or any III–V compound but AlN. H₃O⁺ has to stay beside the bond, and one of its own few waters attacks, so its barrier is probably higher than in a bath. Water's own path also runs in such a bath, so a barrier above water's doesn't mean that this etchant slows the step. In our own tests, three new searches in place of the one, with an earlier and less thorough way of following them up, moved 102 barriers by 4 kJ/mol (6%) on average, 13 of them by over 10, and by at most 26. Converging and vibrating the structures again in a triple-zeta basis on every atom moved 21 smaller cases' barriers by 1.2 kJ/mol (1.4%) on average, and by at most 4. The forces leave out the grid's response. Adding it, on a finer grid, moved 34 structures' free energies by 0.3 kJ/mol on average (0.4% of a typical barrier), and by at most 3.", "separate_reactants": {"about": "The zero of every level is the cluster alone at 1 mol/L, and the etchant together with its waters at 1 mol/L, each in the continuum.", "cluster": {"centre": "Si2", "centre's_charge": 1.85, "centre's_neighbours": [{"atoms": "Si2–C6", "group": "CH₂(Si), which leaves", "length_ang": 1.836, "bond_order": 0.81, "charge": -1.15}, {"atoms": "Si2–F1", "group": "F", "length_ang": 1.623, "bond_order": 0.64, "charge": -0.58, "hydrogen_bonds_accepted": 0, "angle_from_the_leaving_atom": 109}, {"atoms": "Si2–F3", "group": "F", "length_ang": 1.623, "bond_order": 0.63, "charge": -0.58, "hydrogen_bonds_accepted": 0, "angle_from_the_leaving_atom": 109}, {"atoms": "Si2–C4", "group": "CH₂(Si)", "length_ang": 1.837, "bond_order": 0.82, "charge": -1.14, "angle_from_the_leaving_atom": 117}], "highest_filled_eV": -10.735, "lowest_empty_eV": 0.97}, "etchant_with_its_waters": {"molecules": "H₃O⁺ + 3 H₂O", "highest_filled_eV": -12.24, "imaginary_modes_counted_as_real_per_cm": ["30i"]}}, "mechanism": "direct: no adduct of the new group was found to lie on the path", "lowest_path_found": [{"point": "the reactants' complex", "molecules": "Si₃C₂H₁₀F₂ + H₃O⁺ + 3 H₂O", "free_energy_at_25_C_kJ_per_mol": {"ωB97M-V": 36.9, "PBE0-D3(BJ)": 33.2, "r²SCAN-D4": 35.5, "LC-ωPBE-D3(BJ)": 37.0, "ωB97M-V in C-PCM": 43.6}, "energy_without_thermal_terms_by_ωB97M-V_kJ_per_mol": -23.4, "centre": "Si2", "centre's_charge": 1.84, "centre's_neighbours": [{"atoms": "Si2–C6", "group": "CH₂(Si), which leaves", "length_ang": 1.832, "bond_order": 0.83, "charge": -1.13}, {"atoms": "Si2–F1", "group": "F", "length_ang": 1.63, "bond_order": 0.62, "charge": -0.56, "hydrogen_bonds_accepted": 1, "angle_from_the_leaving_atom": 109}, {"atoms": "Si2–F3", "group": "F", "length_ang": 1.63, "bond_order": 0.62, "charge": -0.56, "hydrogen_bonds_accepted": 1, "angle_from_the_leaving_atom": 109}, {"atoms": "Si2–C4", "group": "CH₂(Si)", "length_ang": 1.832, "bond_order": 0.84, "charge": -1.13, "angle_from_the_leaving_atom": 118}]}, {"point": "saddle 1", "what": "Between the two ends of its descents, H23 moves from O9 to C6.", "unstable_mode_per_cm": "616i", "that_mode_mostly_changes": ["O9–H23", "C6–H23"], "free_energy_at_25_C_kJ_per_mol": {"ωB97M-V": 189.7, "PBE0-D3(BJ)": 184.3, "r²SCAN-D4": 178.2, "LC-ωPBE-D3(BJ)": 192.4, "ωB97M-V in C-PCM": 189.1}, "energy_without_thermal_terms_by_ωB97M-V_kJ_per_mol": 130.6, "centre": "Si2", "centre's_charge": 1.92, "centre's_neighbours": [{"atoms": "Si2–C6", "group": "CH₃(Si), which leaves", "length_ang": 1.899, "bond_order": 0.61, "charge": -1.1}, {"atoms": "Si2–F1", "group": "F", "length_ang": 1.602, "bond_order": 0.66, "charge": -0.56, "hydrogen_bonds_accepted": 0, "angle_from_the_leaving_atom": 107}, {"atoms": "Si2–F3", "group": "F", "length_ang": 1.605, "bond_order": 0.66, "charge": -0.56, "hydrogen_bonds_accepted": 0, "angle_from_the_leaving_atom": 104}, {"atoms": "Si2–C4", "group": "CH₂(Si)", "length_ang": 1.817, "bond_order": 0.85, "charge": -1.14, "angle_from_the_leaving_atom": 115}], "other_changing_bonds": [{"atoms": "C6–H23", "length_ang": 1.267, "bond_order": 0.53}, {"atoms": "O9–H23", "length_ang": 1.421, "bond_order": 0.24}]}, {"point": "intermediate 1", "what": "an intermediate with the bond whole", "molecules": "Si₃C₂H₁₁F₂⁺ + 4 H₂O", "free_energy_at_25_C_kJ_per_mol": {"ωB97M-V": 185.7, "PBE0-D3(BJ)": 185.4, "r²SCAN-D4": 180.6, "LC-ωPBE-D3(BJ)": 190.8, "ωB97M-V in C-PCM": 184.4}, "energy_without_thermal_terms_by_ωB97M-V_kJ_per_mol": 126.3, "centre": "Si2", "centre's_charge": 1.94, "centre's_neighbours": [{"atoms": "Si2–C6", "group": "CH₃(Si), which leaves", "length_ang": 1.914, "bond_order": 0.57, "charge": -1.07}, {"atoms": "Si2–F1", "group": "F", "length_ang": 1.602, "bond_order": 0.67, "charge": -0.56, "hydrogen_bonds_accepted": 0, "angle_from_the_leaving_atom": 105}, {"atoms": "Si2–F3", "group": "F", "length_ang": 1.6, "bond_order": 0.67, "charge": -0.56, "hydrogen_bonds_accepted": 0, "angle_from_the_leaving_atom": 104}, {"atoms": "Si2–C4", "group": "CH₂(Si)", "length_ang": 1.814, "bond_order": 0.86, "charge": -1.14, "angle_from_the_leaving_atom": 116}]}, {"point": "saddle 2", "what": "Between the two ends of its descents, Si2–O11 forms, Si2–C6 breaks and H29 moves from O11 to O8.", "unstable_mode_per_cm": "39i", "that_mode_mostly_changes": ["Si2–O11"], "free_energy_at_25_C_kJ_per_mol": {"ωB97M-V": 191.6, "PBE0-D3(BJ)": 198.7, "r²SCAN-D4": 192.4, "LC-ωPBE-D3(BJ)": 200.1, "ωB97M-V in C-PCM": 190.8}, "energy_without_thermal_terms_by_ωB97M-V_kJ_per_mol": 134.3, "centre": "Si2", "centre's_charge": 1.92, "centre's_neighbours": [{"atoms": "Si2–C6", "group": "CH₃(Si), which leaves", "length_ang": 1.92, "bond_order": 0.57, "charge": -1.04}, {"atoms": "Si2–F1", "group": "F", "length_ang": 1.607, "bond_order": 0.66, "charge": -0.57, "hydrogen_bonds_accepted": 0, "angle_from_the_leaving_atom": 103}, {"atoms": "Si2–F3", "group": "F", "length_ang": 1.598, "bond_order": 0.67, "charge": -0.56, "hydrogen_bonds_accepted": 0, "angle_from_the_leaving_atom": 108}, {"atoms": "Si2–C4", "group": "CH₂(Si)", "length_ang": 1.818, "bond_order": 0.86, "charge": -1.13, "angle_from_the_leaving_atom": 115}, {"atoms": "Si2–O11", "group": "OH₂", "length_ang": 3.158, "bond_order": 0.04, "charge": -0.84, "hydrogen_bonds_accepted": 0, "angle_from_the_leaving_atom": 78}]}, {"point": "the products' complex", "molecules": "Si₂CH₆OF₂ + SiCH₆ + H₃O⁺ + 2 H₂O", "energy_without_thermal_terms_by_ωB97M-V_kJ_per_mol": -101.1, "centre": "Si2", "centre's_charge": 1.96, "centre's_neighbours": [{"atoms": "Si2–C6", "group": "CH₃(Si), which leaves", "length_ang": 4.247, "bond_order": 0, "charge": -0.88}, {"atoms": "Si2–F1", "group": "F", "length_ang": 1.613, "bond_order": 0.64, "charge": -0.58, "hydrogen_bonds_accepted": 0}, {"atoms": "Si2–F3", "group": "F", "length_ang": 1.61, "bond_order": 0.64, "charge": -0.57, "hydrogen_bonds_accepted": 0}, {"atoms": "Si2–C4", "group": "CH₂(Si)", "length_ang": 1.822, "bond_order": 0.82, "charge": -1.15}, {"atoms": "Si2–O11", "group": "OH", "length_ang": 1.616, "bond_order": 0.79, "charge": -0.89, "hydrogen_bonds_accepted": 1}]}], "barrier": {"range_over_the_methods_kJ_per_mol": 9.3, "that_range_as_percent_of_ωB97M-V's_barrier": 5, "by_ωB97M-V_it_runs": "from the separate reactants to saddle 2", "its_parts_by_ωB97M-V_kJ_per_mol": {"energy_in_a_vacuum": 125.4, "the_continuum": 9.0, "zero_point_energy": 4.5, "thermal_enthalpy": 2.5, "minus_T_times_entropy": 50.2}, "the_same_rise_by_the_structures'_B3LYP-D4_kJ_per_mol": 201.6}, "rates": [{"celsius": 25, "barrier_by_ωB97M-V_kJ_per_mol": 191.6, "log10_of_the_rate_per_second_with_1_mol_per_L_of_etchant": {"ωB97M-V": -20.8, "PBE0-D3(BJ)": -22.0, "r²SCAN-D4": -20.9, "LC-ωPBE-D3(BJ)": -22.3, "ωB97M-V in C-PCM": -20.6}, "log10_of_the_dilute_rate_constant_from_the_separate_reactants_by_ωB97M-V_L_per_mol_s": -20.8}, {"celsius": 80, "barrier_by_ωB97M-V_kJ_per_mol": 200.7, "log10_of_the_rate_per_second_with_1_mol_per_L_of_etchant": {"ωB97M-V": -16.8, "PBE0-D3(BJ)": -17.9, "r²SCAN-D4": -16.9, "LC-ωPBE-D3(BJ)": -18.1, "ωB97M-V in C-PCM": -16.7}}, {"celsius": 160, "barrier_by_ωB97M-V_kJ_per_mol": 215.4, "log10_of_the_rate_per_second_with_1_mol_per_L_of_etchant": {"ωB97M-V": -13.0, "PBE0-D3(BJ)": -13.7, "r²SCAN-D4": -12.9, "LC-ωPBE-D3(BJ)": -13.8, "ωB97M-V in C-PCM": -12.9}}], "net_reaction": {"about": "That bond's reaction with the neutral reagent, between separate molecules in the continuum with no explicit water, each at 1 mol/L but for water, which is pure. Against eight measured equilibria, ωB97M-V's net reactions are 28 kJ/mol (109%) too favourable for the four in which HF replaces a borate's OH, and 6 (47%) off on average for the rest.", "smiles": "F[Si](F)(C[SiH3])C[SiH3] + O >> C[SiH3] + O[Si](F)(F)C[SiH3]", "free_energy_at_25_C_kJ_per_mol": {"ωB97M-V": -94.1, "PBE0-D3(BJ)": -87.2, "r²SCAN-D4": -97.6, "LC-ωPBE-D3(BJ)": -86.7, "CCSD(T)": -93.6, "ωB97M-V in C-PCM": -100.7}, "energy_without_thermal_terms_by_ωB97M-V_kJ_per_mol": -81.1}, "other_saddles_or_held_points": {"about": "These are the structures' own B3LYP-D4 energies, with no thermal terms, above the reactants' complex. None is on the paths above.", "list": [{"between": ["the reactants' complex", "an adduct"], "is_a_saddle": true, "energy_kJ_per_mol": 47.2, "changing_bonds_ang": ["Si–O 2.45"]}, {"between": ["the reactants' complex", "a side reaction's product"], "is_a_saddle": true, "energy_kJ_per_mol": 117.4, "changing_bonds_ang": ["Si–O 2.02", "F–H 1.52", "O–H 1.59"]}, {"between": ["the products' complex", "an adduct"], "is_a_saddle": true, "energy_kJ_per_mol": 170.0, "changing_bonds_ang": ["Si–C 2.02", "C–H 1.25", "O–H 1.44", "O–H 1.39", "O–H 1.08"]}, {"between": ["the reactants' complex", "the products' complex"], "is_a_saddle": true, "energy_kJ_per_mol": 171.9, "changing_bonds_ang": ["Si–C 1.98", "Si–O 1.94", "C–H 1.36", "O–H 1.29"]}, {"between": ["the products' complex", "an adduct"], "is_a_saddle": true, "energy_kJ_per_mol": 175.2, "changing_bonds_ang": ["Si–C 1.99", "C–H 1.27", "O–H 1.41"]}]}, "starts_in_the_search": 8518, "series": ["SiF–CH₂SiH₃, with F or CH₂SiH₃ on the centre, in which what changes is the number of CH₂SiH₃ groups on the centre", "Si(CH₂SiH₃)F₂–CH₂SiH₃ with each etchant"], "structures_ang": {"the separate cluster": ["F 1.136 -1.519 1.527", "Si 0.130 -0.770 0.498", "F -1.337 -1.204 1.040", "C 0.364 -1.466 -1.185", "Si -0.762 -0.843 -2.557", "C 0.324 1.046 0.689", "Si 0.230 1.783 2.417", "H 1.407 -1.263 -1.489", "H 0.254 -2.564 -1.122", "H -2.186 -1.106 -2.224", "H -0.587 0.619 -2.748", "H -0.437 -1.532 -3.831", "H -0.449 1.529 0.064", "H 1.300 1.324 0.250", "H 0.370 3.259 2.346", "H -1.074 1.462 3.052", "H 1.317 1.245 3.273"], "the reactants' complex": ["F -1.704 1.214 0.752", "Si -0.294 0.601 1.293", "F 0.757 1.791 0.922", "C -0.375 0.431 3.115", "Si -1.586 -0.817 3.839", "C 0.123 -0.882 0.302", "Si 1.855 -1.598 0.477", "O -2.233 1.132 -2.077", "O 0.779 -1.621 -3.159", "O 1.897 2.090 -1.683", "O 0.121 0.873 -3.081", "H 0.637 0.154 3.462", "H -0.603 1.423 3.546", "H -1.272 -2.183 3.348", "H -1.490 -0.805 5.319", "H -2.977 -0.480 3.445", "H -0.041 -0.645 -0.763", "H -0.601 -1.673 0.572", "H 2.859 -0.650 -0.067", "H 1.950 -2.878 -0.265", "H 2.170 -1.851 1.906", "H -2.688 1.921 -2.413", "H -2.202 1.245 -1.110", "H -0.806 0.987 -2.661", "H 0.174 -2.184 -2.649", "H 0.753 -1.978 -4.062", "H 1.999 3.018 -1.950", "H 1.623 2.119 -0.748", "H 0.358 -0.119 -3.102", "H 0.815 1.367 -2.509"], "saddle 1": ["F -1.597 -0.967 0.414", "Si -0.397 -0.939 1.475", "F -0.895 -1.884 2.672", "C 1.183 -1.515 0.785", "Si 1.224 -3.183 -0.098", "C -0.365 0.797 2.244", "Si -0.161 2.740 2.492", "O -0.729 -0.811 -2.981", "O -0.032 1.689 -0.268", "O -2.198 1.246 -1.797", "O 1.578 0.432 -2.027", "H 1.907 -1.547 1.620", "H 1.541 -0.751 0.075", "H 0.829 -4.270 0.831", "H 2.600 -3.434 -0.590", "H 0.289 -3.174 -1.250", "H -1.369 0.754 2.706", "H 0.434 0.562 2.975", "H -0.323 2.913 3.949", "H -1.239 3.400 1.736", "H 1.191 3.108 2.039", "H -0.853 -1.676 -2.557", "H -0.176 1.186 1.053", "H -0.817 -0.983 -3.932", "H 0.660 1.269 -0.850", "H -0.880 1.606 -0.787", "H -2.379 1.939 -2.450", "H -1.785 0.512 -2.307", "H 0.834 -0.048 -2.459", "H 1.927 1.025 -2.710"], "intermediate 1": ["F 2.233 -1.234 0.648", "Si 0.792 -1.261 1.349", "F 0.957 -2.239 2.605", "C -0.528 -1.790 0.223", "Si -2.330 -1.678 0.778", "C 0.587 0.472 2.134", "Si 0.318 2.436 2.443", "O -0.089 -0.893 -3.296", "O 0.450 1.528 -0.496", "O -1.776 0.784 -1.923", "O 2.233 0.117 -2.102", "H -0.314 -2.842 -0.042", "H -0.421 -1.198 -0.701", "H -2.562 -2.596 1.921", "H -3.206 -2.065 -0.351", "H -2.644 -0.293 1.206", "H 1.539 0.473 2.694", "H 0.518 0.885 1.050", "H 1.490 3.102 1.857", "H 0.273 2.529 3.913", "H -0.964 2.771 1.804", "H -1.255 0.181 -2.509", "H -0.309 0.234 2.735", "H -0.034 -0.803 -4.259", "H 1.143 1.128 -1.068", "H -0.401 1.322 -0.957", "H -2.105 1.483 -2.508", "H 0.780 -0.579 -2.957", "H 2.713 -0.508 -1.535", "H 2.912 0.538 -2.654"], "saddle 2": ["F -0.924 0.766 2.742", "Si -0.161 0.805 1.328", "F -1.123 1.705 0.425", "C 1.536 1.423 1.538", "Si 1.768 3.285 1.769", "C -0.290 -1.013 0.724", "Si -0.581 -2.816 -0.132", "O -1.753 0.336 -2.588", "O 2.101 -1.414 -1.363", "O -3.131 -0.631 -0.357", "O 0.788 1.050 -1.674", "H 1.952 0.908 2.423", "H 2.131 1.112 0.664", "H 1.345 4.004 0.544", "H 3.201 3.558 2.032", "H 0.959 3.764 2.916", "H -0.085 -1.489 1.698", "H 0.547 -0.941 0.000", "H -0.779 -2.534 -1.560", "H -1.780 -3.345 0.541", "H 0.640 -3.570 0.185", "H -1.731 -0.372 -3.250", "H -2.279 -0.032 -1.843", "H 2.969 -1.424 -0.931", "H -3.621 0.068 0.106", "H 2.192 -2.013 -2.121", "H -3.777 -1.344 -0.489", "H -1.353 -0.868 0.405", "H -0.091 0.783 -2.024", "H 1.328 0.236 -1.707"], "the products' complex": ["F 2.216 2.555 0.841", "Si 0.828 1.734 0.856", "F -0.129 2.645 -0.065", "C 0.194 1.569 2.556", "Si 1.105 0.379 3.696", "C -1.756 0.215 -2.154", "Si -2.823 0.434 -0.636", "O 1.696 -0.234 -2.402", "O 0.746 -2.623 -1.964", "O 0.010 -2.207 0.350", "O 1.054 0.299 0.147", "H 0.199 2.571 3.021", "H -0.860 1.244 2.497", "H 2.547 0.727 3.765", "H 0.976 -1.013 3.197", "H 0.529 0.456 5.061", "H -2.366 0.302 -3.067", "H -1.279 -0.777 -2.150", "H -3.456 1.781 -0.615", "H -3.915 -0.578 -0.610", "H -2.041 0.280 0.616", "H 2.627 -0.164 -2.672", "H 1.339 0.192 -0.800", "H 1.192 0.297 -3.042", "H 1.128 -1.723 -2.236", "H -0.025 -2.797 -2.534", "H 0.346 -1.286 0.474", "H 0.482 -2.755 0.999", "H 0.401 -2.503 -0.940", "H -0.965 0.980 -2.190"]}, "run_times": ["search by a learned potential (OrbMol-v2) plus a model of solvation (30 atoms): 822 s on 32 vCPUs (AMD EPYC).", "convergence of saddles, with the descents to their ends, by B3LYP-D4 in C-PCM water, in PySCF, 7 runs (30 atoms): 557 to 2,654 s each on 8 vCPUs (AMD EPYC, Intel Xeon).", "relaxation of the lowest candidates by B3LYP-D4 in C-PCM water, in PySCF, 3 runs (30 atoms): 573 to 669 s each on 8 vCPUs (AMD EPYC, Intel Xeon).", "vibrations by B3LYP-D4 in C-PCM water, in PySCF, 5 runs (30 atoms): 524 to 879 s each on 32 vCPUs (AMD EPYC, Intel Xeon).", "def2-TZVPD single points in PySCF, in four functionals in SMD water, and in ωB97M-V also in C-PCM and a vacuum, 12 runs (3 to 30 atoms): 18 to 1,266 s each on 4 vCPUs (AMD EPYC, Intel Xeon).", "search by a learned potential (OrbMol-v2) plus a model of solvation, 3 runs (12 to 17 atoms): 29 to 310 s each on 16 vCPUs (AMD EPYC).", "relaxation of the lowest candidates by B3LYP-D4 in C-PCM water, in PySCF, 5 runs (3 to 17 atoms): 17 to 158 s each on 4 vCPUs (AMD EPYC, Intel Xeon).", "vibrations by B3LYP-D4 in C-PCM water, in PySCF (17 atoms): 193 s on 16 vCPUs (AMD EPYC).", "vibrations by B3LYP-D4 in C-PCM water, in PySCF, 4 runs (3 to 13 atoms): 7 to 220 s each on 4 vCPUs (AMD EPYC, Intel Xeon).", "search by a learned potential (OrbMol-v2) plus a model of solvation, 2 runs (3 to 8 atoms): 10 to 21 s each on 4 vCPUs (AMD EPYC, Intel Xeon)."]}